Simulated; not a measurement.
{"formula": "AgAlMo2O8", "space_group": "C2/c", "property": "band gap under pressure", "method": {"name": "r²SCAN, from cells of slightly less and more volume with the shape and atoms relaxed, at 0 K", "program": "dft", "known_error": "In our tests of r²SCAN on nine mostly stiff crystals without moments, the gap's dE/d ln V was on average 1.0 eV from the measured one and its dE/dP 7 meV per GPa, though a soft crystal's error per GPa can be many times that."}, "notes": ["The remaining notes are on the crystal's structure and ground state.", "r²SCAN puts Cu's and Ag's filled d levels too high, so such a compound's gap is typically 0.8 to 1.5 eV too narrow, and can close."], "structure": {"cell": {"a": 9.641, "b": 5.172, "c": 13.609, "beta": 90.34}, "sites": [["Ag", "4e", 0, 0.0703, 0.25], ["Al", "4a", 0, 0, 0], ["Mo", "8f", 0.1732, 0.4637, 0.885], ["O", "8f", 0.0675, 0.1753, 0.8871], ["O", "8f", 0.0983, 0.3022, 0.4622], ["O", "8f", 0.1541, 0.107, 0.0743], ["O", "8f", 0.1736, 0.4079, 0.2681]], "relaxed_in": "r²SCAN", "starting_structure": "a guess, made by putting other elements into another crystal's structure, and relaxing or resizing it with learned potentials"}, "values": {"gap_slope_with_pressure_meV_per_GPa": -58.6, "gap_slope_with_log_volume_eV": 2.39, "least_direct_gap_slope_with_log_volume_eV": 2.16, "hydrostatic_bulk_modulus_GPa": 40.8}, "ground_state": {"method": "r²SCAN", "program": "dft", "energy_above_hull_meV_per_atom": 1, "band_gap_eV": 3.14, "magnetic_order": "none"}, "notes_on_the_results": {"notes": ["With 2% less and more volume (steps of 0.02 in ln V), and the shape and atoms relaxed, the pressure changes by +0.85 and −0.79 GPa, which is a bulk modulus of 40.8 GPa. Each 1% of volume changes a by 0.07%, b by 0.28% and c by 0.66%, and the angles too.", "The r²SCAN gap changes by −45 meV when squeezed and by +51 meV when stretched, so dE/d ln V is 2.39 eV and dE/dP is −58.6 meV per GPa.", "The least direct gap changes by −46 meV when squeezed and by +40 meV when stretched, so its dE/d ln V is 2.16 eV and its dE/dP is −52.8 meV per GPa."]}, "run_times": {"this_property": ["r²SCAN relaxation in a fixed cell, 7 runs (24 atoms, 120 k-points): from 22 s (3 steps) to 39 s (6 steps) on 16 vCPUs (AMD EPYC), summing to 3.7 min.", "r²SCAN single point with band energies, 3 runs (24 atoms, 30 k-points): from 10 s (bands at 54 k-points) to 11 s (bands at 53 k-points) on 16 vCPUs (AMD EPYC), summing to 31 s.", "Together these used 67 vCPU-minutes."]}}